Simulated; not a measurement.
{"formula": "RbSbS2", "space_group": "P-1", "property": "refractive index and optical absorption", "method": {"name": "r²SCAN+rVV10 by independent particles, moved to HSE06's gap, without excitons, local fields, phonons or spin–orbit coupling", "program": "dft", "known_error": "In our tests on 54 crystals with direct gaps over 1.2 eV, it missed the refractive index measured below the gap by 3% on average, while Abbe numbers were about a quarter too high, and absorption near the edge was often only half the measured."}, "notes": ["Local fields, which are strong in a molecule or a molecular ion, would lower the index most along its bonds, and can halve the birefringence. If p, d or f levels of Sb form a band edge, spin–orbit coupling mixes them, which can brighten a weak or forbidden transition, though not one that parity forbids, and can shrink the spread between polarisations.", "The onsets share the error of HSE06's gap. In our tests on 150 semiconductors to which it gave 1 to 4 eV, HSE06 missed the measured gap by 0.3 eV on average, and was up to about 1 eV too narrow in ionic ones.", "Coordinates of k are in the reciprocal axes of the conventional cell.", "The remaining notes are on the crystal's structure and ground state.", "A measured crystal that otherwise matches it is reported with a distortion to a lower symmetry, which the calculated one lacks.", "The gap in r²SCAN+rVV10 is typically 20 to 30% too narrow, by our tests."], "caution": "The crystal's structure or ground state is in some doubt; see the notes after the results.", "values": {"refractive_index_at_long_wavelengths": 2.4, "electronic_permittivity": 5.75, "refractive_index_at_589_nm": 2.61, "refractive_index_at_589_nm_by_polarisation": {"at 12° from a": 2.38, "at 16° from b": 2.41, "at 13° from c": 2.98}, "birefringence_at_long_wavelengths": 0.422, "birefringence_at_589_nm": 0.596, "abbe_number": null, "onset_of_direct_absorption_at_1_per_μm_eV": 2.78, "onset_above_band_gap_eV": 0.09, "onset_of_direct_absorption_at_10_per_μm_eV": 3.02, "direct_absorption_at_589_nm_per_μm": 0, "efficiency_of_an_ideal_solar_cell_0.5_μm_thick_by_direct_absorption_percent": 7.4}, "structure": {"cell": {"a": 6.45, "b": 6.467, "c": 12.095, "alpha": 101.11, "beta": 99.47, "gamma": 103.97}, "sites": [["Rb", "2i", 0.1702, 0.4361, 0.3466], ["Rb", "2i", 0.2118, 0.8907, 0.0778], ["Sb", "2i", 0.2843, 0.9877, 0.5868], ["Sb", "2i", 0.3051, 0.4161, 0.8463], ["S", "2i", 0.2611, 0.0235, 0.8179], ["S", "2i", 0.2915, 0.3754, 0.6239], ["S", "2i", 0.3056, 0.4226, 0.0922], ["S", "2i", 0.3285, 0.983, 0.3665]], "relaxed_in": "r²SCAN+rVV10", "starting_structure": "a calculated one from the Materials Project"}, "ground_state": {"method": "r²SCAN+rVV10", "program": "dft", "energy_above_hull_meV_per_atom": 0, "magnetic_order": "none"}, "notes_on_the_results": {"notes": ["Every transition is moved up by 0.50 eV, which makes the least direct gap 2.71 eV, as in HSE06. The band gap in HSE06 is 2.69 eV, and without phonons nothing is absorbed between the two.", "The transition across r²SCAN+rVV10's least direct gap, at the zone-boundary point k = (0.5, 0, 0), is forbidden or nearly so: its Kane energy 2|p|²/m is under 0.01 eV. The first transition at that point whose mean Kane energy is 1 eV or more lies 0.41 eV higher.", "Some polarisation reaches 1 per μm at 2.75 eV, and at 2.84 eV all of them do, a spread of 0.09 eV. The first polarisation lies nearly perpendicular to the ac plane and the last at 30° from a, 82° apart.", "Up to 10 eV, the mean ε₂, smoothed, has peaks of 7.9 at 4.1 eV, 7.4 at 5.2 eV and 5.5 at 7.4 eV.", "The mean index rises by 0.2248 from 656 to 486 nm, for an Abbe number of 7.2, which doesn't count, since the crystal absorbs at or near those wavelengths.", "Sunlight (AM1.5G) offers 4.1 mA/cm² above the band gap of 2.69 eV, of which a film 500 nm thick on a mirror, with no reflection at its front, absorbs 3.4. With only the radiative loss of a perfect absorber with that gap, a film's efficiency would be 7.4%.", "The remaining notes are on the crystal's structure and ground state.", "Only estimates put some other structures of this formula higher, so one may still be lower. They rest partly on a stored DFT result in the DFT code's r²SCAN, shifted by a fit to the scale of the DFT code's r²SCAN+rVV10, and partly on a structure that a learned potential relaxed, and DFT didn't."]}, "run_times": {"this_property": ["HSE06 single point with band energies (16 atoms, 24 k-points, bands at 7 k-points): 30 s on 32 vCPUs (AMD EPYC).", "r²SCAN+rVV10 single point with independent-particle optics, 2 runs (16 atoms, 40 k-points): 22 s (1 k-point for the optics, 30 empty bands) and 6.1 min (83 empty bands) on 16 vCPUs (AMD EPYC).", "Together these used 2.0 vCPU-hours."]}}